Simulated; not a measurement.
{"series": "Core levels after adsorption of compounds of Hf on bare W(110)", "what_changes": "the ligands", "about": "These values are gathered from the members' own records, and the series may have further members that aren't given here. A pair of members is compared in the methods that have both. The methods disagree on it if two put it in opposite orders, each by more than any stated margin, and it's otherwise too close to tell if one is within that margin. Signs are counted likewise. A percentage is null where the mean size is within the margin. Agreement between methods doesn't show that they're right.", "quantities": [{"quantity": "Hf 4f7/2 binding energy from the Fermi level, in eV", "methods_and_checks": ["Plane-wave PAW DFT in VASP 6.6.1, as the difference of total energies with and without a core hole, corrected on a surface for the hole's periodic images. Each functional takes the same structure, which r²SCAN+rVV10 in our DFT code relaxed, mostly from a learned potential's proposal. Each element's binding energies are tied to one measured line, so the functionals' agreement on their size shows little, and it's their changes between members that test them. The runs have a frozen core, and on our test molecules r²SCAN's 2p shifts of Al, Si, P and S were on average 6 to 7% larger than all-electron PySCF's, by up to 0.6 eV, and some metals' were off by as large a share or more. A small shift whose initial- and final-state parts nearly cancel can be off by a larger one. A member with unlike atoms of an element gives the sort that its note names. Unless the quantity names an element, that atom can be of another element from one member to the next, as the one that binds comes first. Outside metals each face has its own zero, its vacuum level, so a change of binding energy between faces includes that of their potentials, and spectra wouldn't show it as it stands. Members can differ in their site and coverage, and their own records have the known errors."], "members": [{"member": "HfF4", "note": "4f7/2 of Hf in HfF4, bonded to 4 F, and to W of the surface; its sort is unchecked against measurements", "r²SCAN": 15.67, "RPBE": 15.59, "PBEsol": 15.52}, {"member": "HfCl4", "note": "4f7/2 of Hf in HfCl4, bonded to 4 Cl, and to 4 W of the surface; its sort is unchecked against measurements", "r²SCAN": 15.18, "RPBE": 15.1, "PBEsol": 15.03}, {"member": "HfBr4", "note": "4f7/2 of Hf in HfBr4, bonded to 4 Br, and to W of the surface; its sort is unchecked against measurements", "r²SCAN": 15.33, "RPBE": 15.22, "PBEsol": 15.18}, {"member": "HfI4", "note": "4f7/2 of Hf in HfI4, bonded to 4 I, and to 4 W of the surface; its own record has a doubt; its sort is unchecked against measurements", "r²SCAN": 15.01, "RPBE": 14.94, "PBEsol": 14.93}, {"member": "Hf(OMe)4", "note": "4f7/2 of Hf in Hf(OMe)4, bonded to 4 O, and to W of the surface; its sort is unchecked against measurements", "r²SCAN": 15.03, "RPBE": 14.96, "PBEsol": 14.87}, {"member": "Hf(NMe2)4", "note": "4f7/2 of Hf in Hf(NMe2)4, bonded to 4 N; its sort is unchecked against measurements", "r²SCAN": 15.03, "RPBE": 14.94, "PBEsol": 14.83}, {"member": "HfCp(NMe2)3", "note": "4f7/2 of Hf in HfCp(NMe2)3, bonded to 3 N and C, and to 3 W of the surface; its own record has a doubt; its sort is unchecked against measurements", "r²SCAN": 14.99, "RPBE": 14.91, "PBEsol": 14.81}, {"member": "Hf(NEtMe)4", "note": "4f7/2 of Hf in Hf(NEtMe)4, bonded to 4 N; its sort is unchecked against measurements", "r²SCAN": 15.17, "RPBE": 15.07, "PBEsol": 14.96}], "agreement": {"margin": 0.1, "all methods": {"on_each_member's_sign": {"agree": 8, "disagree": 0}, "on_each_pair's_order": {"agree": 18, "disagree": 0, "too_close_to_tell": 10}}, "RPBE against r²SCAN": {"on_each_member's_sign": {"agree": 8, "disagree": 0}, "on_each_pair's_order": {"agree": 21, "disagree": 0, "too_close_to_tell": 7}, "mean_difference": -0.085, "mean_absolute_difference_as_percent_of_the_mean_size": 0.6, "mean_absolute_difference_in_changes_between_members_as_percent_of_their_mean_size": 6.6}, "PBEsol against r²SCAN": {"on_each_member's_sign": {"agree": 8, "disagree": 0}, "on_each_pair's_order": {"agree": 18, "disagree": 0, "too_close_to_tell": 10}, "mean_difference": -0.16, "mean_absolute_difference_as_percent_of_the_mean_size": 1.1, "mean_absolute_difference_in_changes_between_members_as_percent_of_their_mean_size": 18.1}}}, {"quantity": "shift of the named atom's line from the free molecule's, in eV", "methods_and_checks": ["Plane-wave PAW DFT in VASP 6.6.1, as the difference of total energies with and without a core hole, corrected on a surface for the hole's periodic images. Each functional takes the same structure, which r²SCAN+rVV10 in our DFT code relaxed, mostly from a learned potential's proposal. Each element's binding energies are tied to one measured line, so the functionals' agreement on their size shows little, and it's their changes between members that test them. The runs have a frozen core, and on our test molecules r²SCAN's 2p shifts of Al, Si, P and S were on average 6 to 7% larger than all-electron PySCF's, by up to 0.6 eV, and some metals' were off by as large a share or more. A small shift whose initial- and final-state parts nearly cancel can be off by a larger one. A member with unlike atoms of an element gives the sort that its note names. Unless the quantity names an element, that atom can be of another element from one member to the next, as the one that binds comes first. Outside metals each face has its own zero, its vacuum level, so a change of binding energy between faces includes that of their potentials, and spectra wouldn't show it as it stands. Members can differ in their site and coverage, and their own records have the known errors."], "members": [{"member": "HfF4", "note": "4f7/2 of Hf in HfF4, bonded to 4 F, and to W of the surface; counted from free HfF4's Hf bonded to 4 F; its sort is unchecked against measurements", "r²SCAN": -4.62, "RPBE": -4.54, "PBEsol": -4.42}, {"member": "HfCl4", "note": "4f7/2 of Hf in HfCl4, bonded to 4 Cl, and to 4 W of the surface; counted from free HfCl4's Hf bonded to 4 Cl; its sort is unchecked against measurements", "r²SCAN": -4.18, "RPBE": -4.13, "PBEsol": -3.94}, {"member": "HfBr4", "note": "4f7/2 of Hf in HfBr4, bonded to 4 Br, and to W of the surface; counted from free HfBr4's Hf bonded to 4 Br; its sort is unchecked against measurements", "r²SCAN": -3.63, "RPBE": -3.57, "PBEsol": -3.4}, {"member": "HfI4", "note": "4f7/2 of Hf in HfI4, bonded to 4 I, and to 4 W of the surface; counted from free HfI4's Hf bonded to 4 I; its own record has a doubt; its sort is unchecked against measurements", "r²SCAN": -3.37, "RPBE": -3.29, "PBEsol": -3.11}, {"member": "Hf(OMe)4", "note": "4f7/2 of Hf in Hf(OMe)4, bonded to 4 O, and to W of the surface; counted from free Hf(OMe)4's Hf bonded to 4 O; its sort is unchecked against measurements", "r²SCAN": -1.58, "RPBE": -1.6, "PBEsol": -1.41}, {"member": "Hf(NMe2)4", "note": "4f7/2 of Hf in Hf(NMe2)4, bonded to 4 N; counted from free Hf(NMe2)4's Hf bonded to 4 N; its sort is unchecked against measurements", "r²SCAN": -0.24, "RPBE": -0.39, "PBEsol": -0.17}, {"member": "HfCp(NMe2)3", "note": "4f7/2 of Hf in HfCp(NMe2)3, bonded to 3 N and C, and to 3 W of the surface; counted from free HfCp(NMe2)3's Hf bonded to 3 N and 5 C; its own record has a doubt; its sort is unchecked against measurements", "r²SCAN": -0.54, "RPBE": -0.64, "PBEsol": -0.44}, {"member": "Hf(NEtMe)4", "note": "4f7/2 of Hf in Hf(NEtMe)4, bonded to 4 N; counted from free Hf(NEtMe)4's Hf bonded to 4 N; its sort is unchecked against measurements", "r²SCAN": -0.05, "RPBE": -0.18, "PBEsol": 0.02}], "agreement": {"margin": 0.1, "all methods": {"on_each_member's_sign": {"agree": 7, "disagree": 0, "too_close_to_tell": 1}, "on_each_pair's_order": {"agree": 28, "disagree": 0}}, "RPBE against r²SCAN": {"on_each_member's_sign": {"agree": 7, "disagree": 0, "too_close_to_tell": 1}, "on_each_pair's_order": {"agree": 28, "disagree": 0}, "mean_difference": -0.0163, "mean_absolute_difference_as_percent_of_the_mean_size": 3.7, "mean_absolute_difference_in_changes_between_members_as_percent_of_their_mean_size": 5.1}, "PBEsol against r²SCAN": {"on_each_member's_sign": {"agree": 7, "disagree": 0, "too_close_to_tell": 1}, "on_each_pair's_order": {"agree": 28, "disagree": 0}, "mean_difference": 0.168, "mean_absolute_difference_as_percent_of_the_mean_size": 7.4, "mean_absolute_difference_in_changes_between_members_as_percent_of_their_mean_size": 4.1}}}, {"quantity": "shift from the substrate's own line, of a surface atom that the species has changed, in eV", "methods_and_checks": ["Plane-wave PAW DFT in VASP 6.6.1, as the difference of total energies with and without a core hole, corrected on a surface for the hole's periodic images. Each functional takes the same structure, which r²SCAN+rVV10 in our DFT code relaxed, mostly from a learned potential's proposal. Each element's binding energies are tied to one measured line, so the functionals' agreement on their size shows little, and it's their changes between members that test them. The runs have a frozen core, and on our test molecules r²SCAN's 2p shifts of Al, Si, P and S were on average 6 to 7% larger than all-electron PySCF's, by up to 0.6 eV, and some metals' were off by as large a share or more. A small shift whose initial- and final-state parts nearly cancel can be off by a larger one. A member with unlike atoms of an element gives the sort that its note names. Unless the quantity names an element, that atom can be of another element from one member to the next, as the one that binds comes first. Outside metals each face has its own zero, its vacuum level, so a change of binding energy between faces includes that of their potentials, and spectra wouldn't show it as it stands. Members can differ in their site and coverage, and their own records have the known errors."], "members": [{"member": "HfF4", "note": "4f7/2 of surface W bonded to 10 W, and to F of the species; its sort is unchecked against measurements", "r²SCAN": 0.12, "RPBE": 0.11, "PBEsol": 0.12}, {"member": "HfCl4", "note": "4f7/2 of surface W bonded to 10 W, and to Cl and Hf of the species; its sort is unchecked against measurements", "r²SCAN": -0.07, "RPBE": -0.07, "PBEsol": -0.06}, {"member": "HfBr4", "note": "4f7/2 of surface W bonded to 10 W, and to Hf of the species; its sort is unchecked against measurements", "r²SCAN": -0.86, "RPBE": -0.79, "PBEsol": -0.78}, {"member": "HfI4", "note": "4f7/2 of surface W bonded to 10 W, and to Hf and I of the species; its own record has a doubt; its sort is unchecked against measurements", "r²SCAN": -0.34, "RPBE": -0.32, "PBEsol": -0.31}, {"member": "Hf(OMe)4", "note": "4f7/2 of surface W bonded to 10 W, and to O of the species; its sort is unchecked against measurements", "r²SCAN": 0.14, "RPBE": 0.12, "PBEsol": 0.13}, {"member": "Hf(NMe2)4", "note": "4f7/2 of surface W bonded to 10 W, and to N of the species; its sort is unchecked against measurements", "r²SCAN": -0.13, "RPBE": -0.12, "PBEsol": -0.11}, {"member": "HfCp(NMe2)3", "note": "4f7/2 of surface W bonded to 10 W, and to 2 C and Hf of the species; its own record has a doubt; its sort is unchecked against measurements", "r²SCAN": 0.21, "RPBE": 0.19, "PBEsol": 0.18}, {"member": "Hf(NEtMe)4", "note": "4f7/2 of surface W bonded to 10 W, and to N of the species; its sort is unchecked against measurements", "r²SCAN": -0.1, "RPBE": -0.1, "PBEsol": -0.1}], "agreement": {"margin": 0.1, "all methods": {"on_each_member's_sign": {"agree": 6, "disagree": 0, "too_close_to_tell": 2}, "on_each_pair's_order": {"agree": 22, "disagree": 0, "too_close_to_tell": 6}}, "RPBE against r²SCAN": {"on_each_member's_sign": {"agree": 6, "disagree": 0, "too_close_to_tell": 2}, "on_each_pair's_order": {"agree": 22, "disagree": 0, "too_close_to_tell": 6}, "mean_difference": 0.00625, "mean_absolute_difference_as_percent_of_the_mean_size": 7.6, "mean_absolute_difference_in_changes_between_members_as_percent_of_their_mean_size": 8.3}, "PBEsol against r²SCAN": {"on_each_member's_sign": {"agree": 6, "disagree": 0, "too_close_to_tell": 2}, "on_each_pair's_order": {"agree": 22, "disagree": 0, "too_close_to_tell": 6}, "mean_difference": 0.0125, "mean_absolute_difference_as_percent_of_the_mean_size": 9.1, "mean_absolute_difference_in_changes_between_members_as_percent_of_their_mean_size": 9.7}}}, {"quantity": "C 1s binding energy from the Fermi level, in eV", "methods_and_checks": ["Plane-wave PAW DFT in VASP 6.6.1, as the difference of total energies with and without a core hole, corrected on a surface for the hole's periodic images. Each functional takes the same structure, which r²SCAN+rVV10 in our DFT code relaxed, mostly from a learned potential's proposal. Each element's binding energies are tied to one measured line, so the functionals' agreement on their size shows little, and it's their changes between members that test them. The runs have a frozen core, and on our test molecules r²SCAN's 2p shifts of Al, Si, P and S were on average 6 to 7% larger than all-electron PySCF's, by up to 0.6 eV, and some metals' were off by as large a share or more. A small shift whose initial- and final-state parts nearly cancel can be off by a larger one. A member with unlike atoms of an element gives the sort that its note names. Unless the quantity names an element, that atom can be of another element from one member to the next, as the one that binds comes first. Outside metals each face has its own zero, its vacuum level, so a change of binding energy between faces includes that of their potentials, and spectra wouldn't show it as it stands. Members can differ in their site and coverage, and their own records have the known errors."], "members": [{"member": "Hf(OMe)4", "note": "1s of C in Hf(OMe)4, bonded to 3 H and O; its sort is unchecked against measurements", "r²SCAN": 286.08, "RPBE": 286.05, "PBEsol": 285.99}, {"member": "Hf(NMe2)4", "note": "1s of C in Hf(NMe2)4, bonded to 3 H and N; its own record has a doubt; its sort is unchecked against measurements. With a hole in every cell the work function is under 2 eV, so the species probably draws too many electrons.", "r²SCAN": 286.49, "RPBE": 286.4, "PBEsol": 286.38}, {"member": "HfCp(NMe2)3", "note": "1s of C in HfCp(NMe2)3, bonded to H and 2 C, and to 2 W of the surface; its own record has a doubt; its sort is unchecked against measurements", "r²SCAN": 284.16, "RPBE": 284.24, "PBEsol": 284.36}, {"member": "Hf(NEtMe)4", "note": "1s of C in Hf(NEtMe)4, bonded to 2 H, N and C, and to W of the surface; its sort is unchecked against measurements", "r²SCAN": 285.59, "RPBE": 285.57, "PBEsol": 285.59}], "agreement": {"margin": 0.1, "all methods": {"on_each_member's_sign": {"agree": 4, "disagree": 0}, "on_each_pair's_order": {"agree": 6, "disagree": 0}}, "RPBE against r²SCAN": {"on_each_member's_sign": {"agree": 4, "disagree": 0}, "on_each_pair's_order": {"agree": 6, "disagree": 0}, "mean_difference": -0.015, "mean_absolute_difference_as_percent_of_the_mean_size": 0.0, "mean_absolute_difference_in_changes_between_members_as_percent_of_their_mean_size": 7.0}, "PBEsol against r²SCAN": {"on_each_member's_sign": {"agree": 4, "disagree": 0}, "on_each_pair's_order": {"agree": 6, "disagree": 0}, "mean_difference": 0.0, "mean_absolute_difference_as_percent_of_the_mean_size": 0.0, "mean_absolute_difference_in_changes_between_members_as_percent_of_their_mean_size": 13.6}}}, {"quantity": "N 1s binding energy from the Fermi level, in eV", "methods_and_checks": ["Plane-wave PAW DFT in VASP 6.6.1, as the difference of total energies with and without a core hole, corrected on a surface for the hole's periodic images. Each functional takes the same structure, which r²SCAN+rVV10 in our DFT code relaxed, mostly from a learned potential's proposal. Each element's binding energies are tied to one measured line, so the functionals' agreement on their size shows little, and it's their changes between members that test them. The runs have a frozen core, and on our test molecules r²SCAN's 2p shifts of Al, Si, P and S were on average 6 to 7% larger than all-electron PySCF's, by up to 0.6 eV, and some metals' were off by as large a share or more. A small shift whose initial- and final-state parts nearly cancel can be off by a larger one. A member with unlike atoms of an element gives the sort that its note names. Unless the quantity names an element, that atom can be of another element from one member to the next, as the one that binds comes first. Outside metals each face has its own zero, its vacuum level, so a change of binding energy between faces includes that of their potentials, and spectra wouldn't show it as it stands. Members can differ in their site and coverage, and their own records have the known errors."], "members": [{"member": "Hf(NMe2)4", "note": "1s of N in Hf(NMe2)4, bonded to 2 C and Hf, and to W of the surface; its sort is unchecked against measurements", "r²SCAN": 398.7, "RPBE": 398.74, "PBEsol": 398.87}, {"member": "HfCp(NMe2)3", "note": "1s of N in HfCp(NMe2)3, bonded to 2 C and Hf, and to W of the surface; its own record has a doubt; its sort is unchecked against measurements", "r²SCAN": 398.47, "RPBE": 398.52, "PBEsol": 398.67}, {"member": "Hf(NEtMe)4", "note": "1s of N in Hf(NEtMe)4, bonded to 2 C and Hf, and to W of the surface; its sort is unchecked against measurements", "r²SCAN": 398.63, "RPBE": 398.66, "PBEsol": 398.8}], "agreement": {"margin": 0.1, "all methods": {"on_each_member's_sign": {"agree": 3, "disagree": 0}, "on_each_pair's_order": {"agree": 2, "disagree": 0, "too_close_to_tell": 1}}, "RPBE against r²SCAN": {"on_each_member's_sign": {"agree": 3, "disagree": 0}, "on_each_pair's_order": {"agree": 2, "disagree": 0, "too_close_to_tell": 1}, "mean_difference": 0.04, "mean_absolute_difference_as_percent_of_the_mean_size": 0.0, "mean_absolute_difference_in_changes_between_members_as_percent_of_their_mean_size": 8.7}, "PBEsol against r²SCAN": {"on_each_member's_sign": {"agree": 3, "disagree": 0}, "on_each_pair's_order": {"agree": 2, "disagree": 0, "too_close_to_tell": 1}, "mean_difference": 0.18, "mean_absolute_difference_as_percent_of_the_mean_size": 0.0, "mean_absolute_difference_in_changes_between_members_as_percent_of_their_mean_size": 13.0}}}]}